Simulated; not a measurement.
{"formula": "ScOsGe", "space_group": "P-62m", "property": "surface energy and work function", "of": {"face": "(1 1 -2 0)", "terminations": ["2 Os, with 3 Ge at 0.89 Å beneath it as cut", "Os, with 2 Sc at 0.38 Å beneath it as cut"]}, "method": {"name": "r²SCAN on a slab", "program": "dft", "known_error": "In our r²SCAN tests, work functions were 0.2 eV too low on average and up to 0.7 (37 faces of 16 crystals), and five elements' mean surface energies within 21% of measurement; compounds' are untested."}, "notes": ["The surface stress is rough: in our test on one face of a metal, it went from 0.8 to 1.9 N/m with the mesh and the thickness.", "The cut breaks 24.1 Sc–Os (2.95 to 2.99 Å), 12.0 Sc–Ge (2.73 to 2.79 Å) and 9.6 Os–Ge (2.64 Å) bonds per nm², for the two new faces together.", "The slab's two sides differ, so its energy and stress are their means, and any pair of numbers is in the order of the terminations.", "The slab is bare and stoichiometric. A learned potential (PET-OMat) chose its cut and starting positions, from which r²SCAN relaxed it, with its middle held. A reconstruction may have been missed, and no other thickness was tried.", "The values leave out spin–orbit coupling."], "structure": {"cell": {"a": 6.966, "c": 3.44}, "sites": [["Sc", "3f", 0.4011, 0, 0], ["Os", "3g", 0.7449, 0, 0.5], ["Ge", "1a", 0, 0, 0], ["Ge", "2d", "1/3", "2/3", 0.5]], "relaxed_in": "r²SCAN", "starting_structure": "a calculated one from the Materials Project", "slab": {"atoms": 27, "thickness_A": 10.4, "surface_cell": {"a": 3.44, "b": 12.07, "gamma": 90.0}}}, "values": {"mean_surface_energy_J_per_m2": 2.33, "work_function_eV": [4.55, 3.77], "mean_tensile_surface_stress_averaged_over_directions_N_per_m": 0.7, "outer_atoms_move_out_from_slab_middle_A": [{"Os": -0.29}, {"Os": -0.14}]}, "ground_state": {"method": "r²SCAN", "program": "dft", "energy_above_hull_meV_per_atom": 0, "magnetic_order": "none"}, "notes_on_the_results": {"notes": ["Another cut of this face gives 2.38 J/m², as the mean of its two sides."]}, "run_times": {"this_property": ["The learned potential PET-OMat, first guess at the structure, which DFT may not use (9 atoms): 9 s on 4 vCPUs (Intel Xeon).", "The learned potential PET-OMat, screening and relaxations of candidate slabs, 3 runs (at most 112 atoms): from 62 s (1 face) to 4.6 min (9 faces) on 16 vCPUs (AMD EPYC), summing to 7.1 min.", "r²SCAN relaxation in a fixed cell, 4 runs (cell with vacuum): from 42 s (27 atoms, 33 k-points, 6 steps) to 76 s (45 atoms, 25 k-points, 6 steps) on 16 vCPUs (AMD EPYC), summing to 3.4 min.", "r²SCAN single point, 4 runs (cell with vacuum): from 54 s (27 atoms, 128 k-points) to 69 s (45 atoms, 49 k-points) on 16 vCPUs (AMD EPYC), summing to 3.9 min.", "r²SCAN single point, 3 runs (9 atoms): from 99 s (1,323 k-points) to 1.7 min (1,520 k-points) on 4 vCPUs (AMD EPYC), summing to 5.0 min.", "Together these used 4.2 vCPU-hours.", "These runs were for 4 cuts of its faces together."]}}